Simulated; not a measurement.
{"material": "amorphous SiO₂/largely crystalline HfO₂ with an oxide layer of 75% V and 25% Ca", "family": "dipole layers between amorphous silica and largely crystalline hafnia", "design": {"dopant": "Ca", "codopant": "V", "share": 75}, "added_cations_1e14_per_cm2": {"Ca": 1.81, "V": 5.44}, "method": "Learned potentials made this structure. NEP89 quenched the two films, and PET-MAD relaxed them, and then, with every mass set to 25 u, melted the middle of the stack at 5000 K, held it at 3200 K for 4.5 ps, cooled it to 1400 K in 9 ps and then to 100 K, and relaxed it. r²SCAN at 500 eV (PAW, Γ point, dipole correction) then relaxed it for up to 12 steps, towards 0.12 eV/Å. Atoms tagged 0 stayed where the potentials put them, and those tagged 2 moved as one body. The undoped stacks' and crystalline oxides' values were calculated beforehand in the DFT code, with the same PAW files. A threshold shift is the vacuum step of a blank, which is the same stack with a layer of HfO₂, less this stack's.", "check_against_measurements": "This method missed its check: for six elements, differences between mean shifts were 0.32 V off, where 0.25 was allowed and predicting no change gives 0.44. That supports a large change's direction, and not its size. The other quantities are unchecked. No measured shift was compared for Ca. No measured shift was compared for V.", "limits": "There is no silicon channel, gate metal or fixed charge, and the layer was put at the interface by hand. The potentials have no explicit long-range electrostatics. PET-MAD's energies favour large dipoles more than r²SCAN's do, so it probably exaggerates differences between layers. The slab's free faces can set its gap. The melt's height is fixed by an assumed volume for each oxide, which the added thickness mostly repeats.", "note": "This is one small glass. Its step scatters from glass to glass by 0.6 to 1.2 V, depending on the layer, so only the mean of many is a prediction. A state's shares are as the DFT code divides it among the atoms, and another division would give other shares.", "zero_of_the_shifts": "The blank only adds HfO₂ to HfO₂, which should shift nothing, yet its vacuum step lies 0.26 ± 0.05 V from that of the stack with no layer, for an unknown cause. So the zero of these shifts is unsure by about that much, and those from the blank were mostly more negative than the measured ones.", "threshold_shift_of_all_cells_V": {"mean": -0.392, "standard_error": 0.072, "cells": 125, "mean_from_the_stack_with_no_layer": -0.116}, "r2SCAN": {"vacuum_step_hafnia_less_silica_eV": -0.36, "slab_gap_eV": 1.766, "highest_filled_state_shares": {"Si": 0.0, "O": 0.95, "Hf": 0.05, "V": 0.0, "Ca": 0.0}, "lowest_empty_state_shares": {"Si": 0.0, "O": 0.21, "Hf": 0.03, "V": 0.75, "Ca": 0.01}, "threshold_shift_V": -1.557, "largest_force_left_eV_per_angstrom": 0.074, "dopants": {"Ca": {"effective_coordination_number": 5.08, "oxygen_bond_angstrom": 2.4, "share_of_its_oxygens_on_Si": 0.09, "share_of_its_oxygens_on_Hf": 0.18}, "V": {"effective_coordination_number": 3.71, "oxygen_bond_angstrom": 1.707, "share_of_its_oxygens_on_Si": 0.09, "share_of_its_oxygens_on_Hf": 0.55}}, "Si_O_Si_bridges": 47, "oxygens_on_one_Si": 2, "O_O_bonds": 0}, "structure_from_the_learned_potentials": {"cell_angstrom": [10.5, 10.5, 30.0], "elements": "Si Si O O Si O Si O O O O O Si O O O Si O O O O Si O O Si O O O O O Si O O O O O O Si O O Si O O O Si O O O O O O Si O Si O O O Si O Si Si O Si Si Si Si Si O Si O Si O O O O Hf O Hf O O Hf O O Hf Hf Hf O Hf Hf O Hf O O O O O O O O Hf Hf O O O Hf Hf O Hf O O O O O Hf O O Hf Hf O O O Hf O O O O O Hf O O O Hf Hf O O O O Hf Hf Hf O O O O O O O O O V V V O O O V O O O O O V V Ca O O Ca O O", "tags": "1110110010101001010011110011100110001110111001110010000001111010000001102221222211111211211112222121222122122211211222111121112111222122112121211111111111111111111111111", "positions_angstrom": [[9.938, 7.547, 11.827], [10.016, 4.632, 11.526], [9.598, 7.617, 10.22], [8.092, 8.083, 7.95], [0.211, 2.869, 9.257], [8.517, 7.808, 12.597], [3.524, 4.917, 7.976], [3.116, 3.634, 7.031], [1.818, 9.838, 10.669], [4.098, 6.416, 5.484], [4.173, 3.264, 11.564], [0.769, 2.7, 6.055], [1.454, 9.921, 12.272], [2.774, 8.664, 6.454], [2.64, 6.227, 7.617], [7.691, 1.425, 9.856], [5.498, 5.743, 6.116], [0.241, 4.278, 10.101], [1.29, 6.825, 5.528], [4.812, 10.078, 6.048], [3.982, 8.456, 10.73], [4.484, 4.645, 10.764], [0.045, 6.048, 12.11], [3.911, 0.58, 11.001], [6.309, 0.128, 6.242], [5.06, 5.32, 7.623], [5.754, 8.052, 12.676], [4.323, 5.975, 11.63], [3.43, 4.647, 9.546], [6.863, 2.955, 7.685], [2.055, 2.389, 7.011], [5.197, 2.086, 9.446], [3.327, 7.507, 13.321], [10.346, 6.828, 7.869], [1.585, 2.335, 8.569], [8.13, 5.674, 8.963], [2.684, 9.941, 13.35], [7.445, 0.796, 11.34], [6.13, 1.538, 11.901], [6.619, 6.899, 6.06], [10.131, 1.788, 11.964], [10.325, 1.763, 10.362], [6.923, 7.017, 10.717], [3.594, 10.123, 8.483], [2.75, 7.057, 6.223], [8.398, 4.776, 11.383], [6.035, 4.58, 10.28], [7.26, 9.686, 11.243], [6.418, 1.572, 5.483], [9.166, 7.465, 5.628], [8.671, 1.2, 12.303], [3.431, 10.082, 6.877], [10.021, 4.987, 6.118], [7.791, 7.989, 6.343], [2.642, 0.963, 6.513], [6.151, 4.342, 5.509], [6.517, 0.387, 7.827], [4.339, 7.536, 12.046], [0.473, 8.629, 12.432], [3.349, 9.85, 10.107], [4.827, 1.886, 11.018], [9.66, 3.036, 8.038], [7.346, 5.488, 10.36], [9.029, 7.041, 8.789], [10.364, 6.546, 6.258], [6.956, 3.012, 6.052], [6.589, 1.735, 8.713], [8.534, 3.008, 5.656], [9.867, 3.431, 6.463], [10.338, 3.338, 12.508], [7.131, 8.182, 11.834], [7.341, 9.453, 5.79], [6.002, 7.407, 24.511], [8.394, 9.156, 22.504], [3.195, 0.406, 24.459], [8.125, 7.149, 17.829], [5.673, 2.157, 22.7], [9.811, 0.403, 22.989], [6.002, 0.407, 24.511], [3.145, 9.157, 22.502], [5.015, 7.532, 18.013], [6.454, 6.349, 18.82], [8.435, 2.879, 18.31], [5.474, 2.23, 20.156], [1.92, 1.902, 20.127], [7.146, 9.156, 24.089], [1.744, 4.112, 20.236], [8.71, 2.219, 20.253], [4.56, 7.406, 22.984], [3.592, 2.583, 19.265], [3.585, 9.213, 20.343], [0.422, 5.44, 15.25], [3.121, 5.372, 15.054], [5.673, 5.656, 22.699], [3.144, 2.158, 22.502], [0.753, 0.403, 24.515], [3.144, 5.66, 22.502], [5.518, 9.08, 19.431], [8.443, 3.907, 24.463], [3.314, 5.548, 20.226], [1.898, 5.654, 24.089], [6.002, 3.908, 24.513], [0.423, 9.155, 22.701], [4.225, 7.367, 20.898], [7.147, 5.656, 24.09], [1.898, 2.154, 24.089], [1.748, 10.328, 20.581], [7.147, 2.155, 24.09], [0.752, 3.904, 24.517], [3.193, 3.906, 24.458], [8.85, 0.525, 17.107], [0.496, 5.787, 17.956], [8.394, 2.157, 22.505], [0.236, 5.594, 20.064], [1.808, 7.778, 15.952], [3.194, 7.407, 24.46], [9.81, 7.404, 22.99], [4.561, 3.907, 22.985], [4.432, 0.52, 20.887], [9.733, 3.86, 20.911], [6.933, 7.434, 21.215], [7.22, 5.62, 20.572], [0.422, 5.654, 22.703], [7.063, 3.51, 20.41], [4.46, 7.522, 15.956], [3.278, 8.658, 18.382], [0.422, 2.155, 22.704], [7.19, 9.26, 20.548], [4.664, 4.048, 20.92], [7.067, 0.9, 20.301], [0.754, 7.404, 24.514], [1.899, 9.153, 24.088], [9.81, 3.904, 22.99], [10.016, 7.408, 20.969], [8.443, 7.407, 24.464], [8.443, 0.405, 24.462], [2.51, 0.709, 18.427], [0.036, 9.17, 20.185], [4.562, 0.408, 22.986], [1.998, 9.582, 17.157], [5.672, 9.157, 22.699], [9.592, 0.351, 20.871], [8.394, 5.658, 22.504], [9.539, 7.505, 16.372], [7.206, 2.713, 15.923], [0.196, 1.862, 18.986], [8.056, 5.253, 16.75], [3.29, 2.015, 14.111], [9.998, 2.933, 16.2], [8.314, 3.578, 16.74], [3.762, 1.736, 17.609], [3.751, 0.476, 14.421], [0.527, 9.115, 18.3], [8.795, 5.863, 19.404], [0.878, 0.689, 16.36], [0.431, 6.557, 16.442], [5.377, 0.276, 14.318], [3.618, 0.244, 16.245], [5.468, 1.623, 18.029], [6.72, 8.322, 17.072], [3.934, 5.902, 18.427], [3.206, 6.985, 15.002], [10.164, 1.485, 17.24], [6.619, 0.238, 16.436], [8.549, 8.75, 19.223], [0.703, 0.817, 12.647], [1.683, 3.484, 15.026], [3.212, 2.946, 16.685], [1.772, 6.859, 20.151]]}, "structure_after_r2SCAN": {"cell_angstrom": [10.5, 10.5, 30.0], "elements": "Si Si O O Si O Si O O O O O Si O O O Si O O O O Si O O Si O O O O O Si O O O O O O Si O O Si O O O Si O O O O O O Si O Si O O O Si O Si Si O Si Si Si Si Si O Si O Si O O O O Hf O Hf O O Hf O O Hf Hf Hf O Hf Hf O Hf O O O O O O O O Hf Hf O O O Hf Hf O Hf O O O O O Hf O O Hf Hf O O O Hf O O O O O Hf O O O Hf Hf O O O O Hf Hf Hf O O O O O O O O O V V V O O O V O O O O O V V Ca O O Ca O O", "tags": "1110110010101001010011110011100110001110111001110010000001111010000001102221222211111211211112222121222122122211211222111121112111222122112121211111111111111111111111111", "positions_angstrom": [[9.802, 7.5, 11.837], [9.96, 4.6, 11.521], [9.532, 7.608, 10.226], [8.092, 8.083, 7.95], [0.207, 2.861, 9.254], [8.375, 7.715, 12.601], [3.524, 4.917, 7.976], [3.116, 3.634, 7.031], [1.73, 9.754, 10.584], [4.098, 6.416, 5.484], [4.145, 3.214, 11.533], [0.769, 2.7, 6.055], [1.322, 9.853, 12.172], [2.774, 8.664, 6.454], [2.64, 6.227, 7.617], [7.661, 1.395, 9.868], [5.498, 5.743, 6.116], [0.23, 4.257, 10.116], [1.29, 6.825, 5.528], [4.812, 10.078, 6.048], [3.931, 8.406, 10.629], [4.482, 4.581, 10.736], [-0.038, 6.022, 12.106], [3.796, 0.552, 10.976], [6.309, 0.128, 6.242], [5.06, 5.32, 7.623], [5.595, 8.031, 12.643], [4.366, 5.919, 11.579], [3.411, 4.618, 9.531], [6.863, 2.955, 7.685], [2.055, 2.389, 7.011], [5.172, 2.029, 9.429], [2.996, 7.385, 13.018], [10.346, 6.828, 7.869], [1.585, 2.335, 8.569], [8.13, 5.674, 8.963], [2.54, 9.795, 13.231], [7.374, 0.728, 11.33], [6.05, 1.446, 11.881], [6.619, 6.899, 6.06], [10.047, 1.74, 11.912], [10.266, 1.741, 10.318], [6.834, 6.963, 10.703], [3.594, 10.123, 8.483], [2.75, 7.057, 6.223], [8.349, 4.728, 11.35], [6.024, 4.502, 10.217], [7.192, 9.62, 11.232], [6.418, 1.572, 5.483], [9.166, 7.465, 5.628], [8.603, 1.145, 12.282], [3.431, 10.082, 6.877], [10.021, 4.987, 6.118], [7.791, 7.989, 6.343], [2.642, 0.963, 6.513], [6.151, 4.342, 5.509], [6.517, 0.387, 7.827], [4.213, 7.478, 11.958], [0.287, 8.632, 12.396], [3.282, 9.808, 10.075], [4.763, 1.823, 10.993], [9.66, 3.036, 8.038], [7.303, 5.454, 10.33], [9.029, 7.041, 8.789], [10.364, 6.546, 6.258], [6.956, 3.012, 6.052], [6.589, 1.735, 8.713], [8.534, 3.008, 5.656], [9.867, 3.431, 6.463], [10.262, 3.283, 12.485], [6.998, 8.12, 11.834], [7.341, 9.453, 5.79], [5.349, 7.154, 24.168], [7.741, 8.903, 22.161], [2.541, 0.153, 24.116], [7.492, 6.847, 17.504], [5.02, 1.904, 22.357], [9.158, 0.15, 22.646], [5.348, 0.154, 24.169], [2.492, 8.904, 22.159], [4.388, 7.281, 17.73], [5.805, 6.064, 18.497], [7.786, 2.605, 17.981], [4.866, 1.982, 19.88], [1.299, 1.644, 19.837], [6.492, 8.903, 23.746], [1.099, 3.865, 19.902], [8.086, 1.956, 19.919], [3.907, 7.154, 22.642], [2.974, 2.38, 19.006], [2.951, 8.975, 20.01], [-0.2, 5.218, 14.972], [2.508, 5.216, 14.646], [5.02, 5.403, 22.356], [2.491, 1.904, 22.159], [0.099, 0.15, 24.172], [2.491, 5.407, 22.16], [4.899, 8.852, 19.118], [7.789, 3.654, 24.12], [2.655, 5.304, 19.882], [1.244, 5.4, 23.747], [5.348, 3.654, 24.17], [-0.231, 8.902, 22.359], [3.588, 7.118, 20.535], [6.494, 5.403, 23.747], [1.244, 1.901, 23.746], [1.101, 10.069, 20.244], [6.493, 1.902, 23.747], [0.099, 3.651, 24.174], [2.54, 3.653, 24.115], [8.326, 0.269, 16.793], [-0.147, 5.635, 17.648], [7.741, 1.904, 22.162], [-0.425, 5.348, 19.752], [1.205, 7.602, 15.572], [2.541, 7.154, 24.118], [9.156, 7.151, 22.647], [3.908, 3.654, 22.642], [3.768, 0.282, 20.554], [9.105, 3.585, 20.576], [6.276, 7.182, 20.89], [6.532, 5.356, 20.259], [-0.231, 5.401, 22.36], [6.45, 3.24, 20.101], [3.862, 7.272, 15.67], [2.658, 8.445, 18.044], [-0.232, 1.902, 22.362], [6.587, 8.996, 20.221], [4.064, 3.856, 20.58], [6.434, 0.632, 19.993], [0.1, 7.151, 24.171], [1.245, 8.9, 23.746], [9.157, 3.651, 22.648], [9.35, 7.169, 20.628], [7.79, 7.154, 24.121], [7.79, 0.152, 24.119], [1.916, 0.509, 18.134], [-0.595, 8.905, 19.817], [3.908, 0.155, 22.644], [1.412, 9.401, 16.826], [5.019, 8.904, 22.356], [8.958, 0.075, 20.52], [7.741, 5.405, 22.162], [8.897, 7.277, 16.041], [6.601, 2.475, 15.575], [-0.417, 1.634, 18.66], [7.413, 5.003, 16.412], [2.975, 1.934, 13.926], [9.397, 2.728, 15.902], [7.685, 3.328, 16.419], [3.184, 1.577, 17.374], [3.478, 0.424, 14.282], [-0.067, 8.915, 17.924], [8.133, 5.582, 19.102], [0.359, 0.544, 16.018], [-0.182, 6.379, 16.12], [5.108, 0.237, 14.234], [3.142, 0.09, 16.031], [4.891, 1.446, 17.788], [6.091, 8.036, 16.776], [3.25, 5.675, 18.078], [2.633, 6.826, 14.663], [9.604, 1.276, 16.916], [6.095, -0.036, 16.343], [7.928, 8.49, 18.869], [0.634, 0.775, 12.559], [1.155, 3.304, 14.789], [2.632, 2.783, 16.443], [1.11, 6.62, 19.828]]}, "run_times": ["melt and quench of 2 cells with the learned potential PET-MAD, 64 runs (169 atoms): 3,159 to 12,857 s each on 4 vCPUs (AMD EPYC, Intel Xeon).", "r²SCAN relaxation, 128 runs (169 atoms): 112 to 1,063 s each on 16 vCPUs (AMD EPYC, Intel Xeon).", "HSE06 single point, 4 runs (169 atoms): 953 to 1,256 s each on 16 vCPUs (AMD EPYC, Intel Xeon)."]}